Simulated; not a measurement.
{"formula": "NaTl2PbBr5", "space_group": "Cmc2_1", "property": "electric field gradients and quadrupole couplings", "method": {"name": "r²SCAN+rVV10", "program": "dft", "known_error": "In our tests on 74 crystals, 83 quadrupole couplings of various elements lay typically 10% from the measured ones, and within 25% four times in five, though small ones can be far off."}, "notes": ["The gradients are for atoms at rest. Vzz is the tensor's principal value of largest size. A coupling is the size of eQVzz/h, for the isotope's tabulated quadrupole moment Q (Stone, IAEA, INDC(NDS)-0833, 2021). A site's number counts its element's sites in the structure's order.", "Spin–orbit coupling is left out, which can move the gradients at and beside Tl and Pb. In our tests it moved some heavy elements' by next to nothing, and Bi's in Bi₂Se₃ by over half.", "We haven't compared a gradient at Tl1, Tl2 and Pb with measurement, so the known error doesn't cover it.", "The remaining notes are on the crystal's structure and ground state.", "Without spin–orbit coupling, the gap in r²SCAN+rVV10 of a halide of Tl or Pb is typically about 10% too narrow.", "With spin–orbit coupling a gap in r²SCAN+rVV10 is usually too narrow, so it needn't be nearer the real one than the gap without."], "caution": "Some of these results are doubtful; see the notes after them.", "values": {"sites": {"Na": {"Vzz_1e21_V_per_m2": -0.76, "asymmetry": 0.95, "isotope": "23Na", "quadrupole_coupling_size_MHz": 1.92, "highest_NQR_line_MHz": 1.09}, "Tl1": {"Vzz_1e21_V_per_m2": 6.12, "asymmetry": 0.06}, "Tl2": {"Vzz_1e21_V_per_m2": 7.53, "asymmetry": 0.64}, "Pb": {"Vzz_1e21_V_per_m2": 5.51, "asymmetry": 0.99}, "Br1": {"Vzz_1e21_V_per_m2": -8.28, "asymmetry": 0.14, "Vzz_axis": "towards a neighbouring Na", "isotope": "79Br", "quadrupole_coupling_size_MHz": 61.8, "highest_NQR_line_MHz": 31.0}, "Br2": {"Vzz_1e21_V_per_m2": 6.0, "asymmetry": 0.35, "Vzz_axis": "towards a neighbouring Pb", "isotope": "79Br", "quadrupole_coupling_size_MHz": 44.8, "highest_NQR_line_MHz": 22.9}, "Br3": {"Vzz_1e21_V_per_m2": -9.26, "asymmetry": 0.19, "Vzz_axis": "towards a neighbouring Na", "isotope": "79Br", "quadrupole_coupling_size_MHz": 69.1, "highest_NQR_line_MHz": 34.8}, "Br4": {"Vzz_1e21_V_per_m2": -11.7, "asymmetry": 0.31, "Vzz_axis": "towards a neighbouring Tl", "isotope": "79Br", "quadrupole_coupling_size_MHz": 87.0, "highest_NQR_line_MHz": 44.2}, "Br5": {"Vzz_1e21_V_per_m2": 13.0, "asymmetry": 0.38, "Vzz_axis": "towards a neighbouring Pb", "isotope": "79Br", "quadrupole_coupling_size_MHz": 97.3, "highest_NQR_line_MHz": 49.8}}}, "structure": {"cell": {"a": 4.456, "b": 18.972, "c": 13.892}, "sites": [["Na", "4a", 0, 0.0316, 0], ["Tl", "4a", 0, 0.3701, 0.1553], ["Tl", "4a", 0, 0.402, 0.7741], ["Pb", "4a", 0, 0.2834, 0.4429], ["Br", "4a", 0, 0.01, 0.6888], ["Br", "4a", 0, 0.1219, 0.4549], ["Br", "4a", 0, 0.184, 0.0871], ["Br", "4a", 0, 0.2246, 0.7936], ["Br", "4a", 0, 0.4345, 0.3927]], "relaxed_in": "r²SCAN+rVV10", "starting_structure": "a calculated one from the Alexandria database"}, "ground_state": {"method": "r²SCAN+rVV10", "program": "dft", "energy_above_hull_meV_per_atom": 40, "magnetic_order": "none"}, "notes_on_the_results": {"notes": ["By Löwdin's projections, Br3's p orbital along the axis of Vzz holds 1.89 electrons, and the two across it 1.77 each on average; Br4's p orbital along the axis of Vzz holds 1.86 electrons, and the two across it 1.76 each on average; Br5's p orbital along the axis of Vzz holds 1.74 electrons, and the two across it 1.90 each on average. These counts move charge from anions to cations, so they compare only between sites with like neighbours, and to about 0.03 electron. In our tests an imbalance of under 0.2 electron followed the gradient poorly.", "Where the asymmetry is near 1, Vzz's sign and axis say little.", "The remaining notes are on the crystal's structure and ground state.", "The crystal's relaxation moved far from the starting structure."]}, "run_times": {"this_property": ["r²SCAN+rVV10 single point with electric field gradients (18 atoms, 80 k-points): 19 s on 16 vCPUs (Intel Xeon).", "r²SCAN+rVV10 single point (18 atoms, 80 k-points): 33 s on 16 vCPUs (Intel Xeon).", "Together these used 14 vCPU-minutes."]}}